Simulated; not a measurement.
{"series": "Ga adatoms on faces of Ta", "what_changes": "the face", "about": "These values are gathered from the members' own records, and the series may have further members that aren't given here. A pair of members is compared in the methods that have both. The methods disagree on it if two put it in opposite orders, each by more than any stated margin, and it's otherwise too close to tell if one is within that margin. Signs are counted likewise. A percentage is null where the mean size is within the margin. Agreement between methods doesn't show that they're right.", "quantities": [{"quantity": "barrier for hopping, in the easiest direction, in eV", "methods_and_checks": ["Plane-wave PAW in the DFT code. Sites and paths were searched on a learned potential that was corrected to each member's first method, and were converged in every semilocal one, while any hybrid's values are single points. A barrier for hopping is the highest saddle on the lowest route that was found from the adatom's lowest site to a copy of it, less that site's energy. On flat faces, mostly of metals, r²SCAN+rVV10's barriers have a median error of 26% against 87 measurements, which misses our mark of 20%."], "members": [{"member": "Ta(100)", "r²SCAN+rVV10": 1.376, "PBEsol": 1.279, "RPBE": 1.093}, {"member": "Ta(110)", "r²SCAN+rVV10": 0.406, "PBEsol": 0.393, "RPBE": 0.308}], "agreement": {"margin": 0.02, "all methods": {"on_each_member's_sign": {"agree": 2, "disagree": 0}, "on_each_pair's_order": {"agree": 1, "disagree": 0}}, "PBEsol against r²SCAN+rVV10": {"on_each_member's_sign": {"agree": 2, "disagree": 0}, "on_each_pair's_order": {"agree": 1, "disagree": 0}, "mean_difference": -0.055, "mean_absolute_difference_as_percent_of_the_mean_size": 6.2, "mean_absolute_difference_in_changes_between_members_as_percent_of_their_mean_size": 8.7}, "RPBE against r²SCAN+rVV10": {"on_each_member's_sign": {"agree": 2, "disagree": 0}, "on_each_pair's_order": {"agree": 1, "disagree": 0}, "mean_difference": -0.19, "mean_absolute_difference_as_percent_of_the_mean_size": 21.4, "mean_absolute_difference_in_changes_between_members_as_percent_of_their_mean_size": 19.1}}}, {"quantity": "adsorption energy, in eV", "methods_and_checks": ["Plane-wave PAW in the DFT code. Sites and paths were searched on a learned potential that was corrected to each member's first method, and were converged in every semilocal one, while any hybrid's values are single points. An adsorption energy is from the clean slab and the free atom, and is negative where the atom binds. Against 26 measured adsorption energies of metal atoms, nearly all on metals, r²SCAN+rVV10's median error is 26% (0.53 eV; always guessing the measured median gives 15%), and it binds too strongly in 21. That misses our mark of 10%."], "members": [{"member": "Ta(100)", "r²SCAN+rVV10": -4.298, "PBEsol": -4.223, "RPBE": -3.342}, {"member": "Ta(110)", "r²SCAN+rVV10": -3.696, "PBEsol": -3.625, "RPBE": -2.871}], "agreement": {"margin": 0.02, "all methods": {"on_each_member's_sign": {"agree": 2, "disagree": 0}, "on_each_pair's_order": {"agree": 1, "disagree": 0}}, "PBEsol against r²SCAN+rVV10": {"on_each_member's_sign": {"agree": 2, "disagree": 0}, "on_each_pair's_order": {"agree": 1, "disagree": 0}, "mean_difference": 0.073, "mean_absolute_difference_as_percent_of_the_mean_size": 1.8, "mean_absolute_difference_in_changes_between_members_as_percent_of_their_mean_size": 0.7}, "RPBE against r²SCAN+rVV10": {"on_each_member's_sign": {"agree": 2, "disagree": 0}, "on_each_pair's_order": {"agree": 1, "disagree": 0}, "mean_difference": 0.891, "mean_absolute_difference_as_percent_of_the_mean_size": 22.3, "mean_absolute_difference_in_changes_between_members_as_percent_of_their_mean_size": 21.8}}}]}